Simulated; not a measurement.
{"formula": "TaMn12", "space_group": "Fmm2", "property": "relaxed structure and formation energy", "method": {"name": "r²SCAN", "program": "dft", "known_error": "On magnetic metals in our tests, it missed measured formation enthalpies by 0.08 eV per atom and volumes by 2% on average. Its competing phases and elements may have used any of our builds. Put on one zero, their energies agreed within 0.13 meV per atom in nine of ten, but about one magnetic run in fifty ended in another state."}, "notes": ["A learned potential took the relaxation's first steps, and DFT finished it. No distortion of lower symmetry was looked for, except any that an order of spins or orbitals brings, so the crystal may be unstable against one.", "The values with spin–orbit coupling rest on a further run, with no atom moved and the spins started along c. All the others leave it out.", "The hull is built from a list of measured and predicted phases of these elements, in the same method. Most of those were relaxed by a learned potential and then loosely by DFT, which in a few left the potential's cell as it was.", "In our tests the cohesive energies of 22 transition metals missed by 0.4 eV per atom on average, and a compound carries its elements' errors in proportion.", "The states at the Fermi level are averaged over about 0.1 eV.", "A label such as Mn1 counts that element's sites, in the structure's order.", "The formation energy is relative to bcc Ta and antiferromagnetic δ-Mn (lower in r²SCAN than its usual form).", "r²SCAN can give a metal moments that are too large, or that the real one lacks, and can choose the wrong order.", "r²SCAN's large moments on Mn made several metals' volumes over 5% too large in our tests."], "caution": "Some of these results are doubtful; see the notes after them.", "values": {"formation_energy_eV_per_atom": 0.118, "energy_above_hull_meV_per_atom": 138, "cohesive_energy_eV_per_atom": 3.47, "band_gap_eV": 0.0, "states_at_fermi_level_per_eV_per_atom": 0.63, "unenhanced_sommerfeld_coefficient_mJ_per_K2_per_mol_of_atoms": 1.49, "density_g_per_cm3": 7.77, "volume_Å3_per_atom": 13.82, "magnetic_order": "ferrimagnetic", "kind_of_order_is_decided_in_this_method": false, "net_moment_μB_per_formula_unit": 2.52, "formation_energy_with_spin_orbit_eV_per_atom": 0.118, "band_gap_with_spin_orbit_eV": 0.0, "states_at_fermi_level_with_spin_orbit_per_eV_per_atom": 0.63, "dimensions_of_bonding": 3, "is_polar": true, "nearest_neighbours_Å": {"Mn–Mn": 2.39, "Ta–Mn": 2.98}, "neighbours": {"Ta": "20 Mn at 2.98 to 3.48 Å", "Mn1": "10 Mn at 2.44 to 2.67 Å and 2 Ta at 3.26 Å [icosahedron]", "Mn2 and Mn3": "10 Mn at 2.46 to 2.82 Å and 2 Ta at 2.99 to 3.12 Å [distorted icosahedron]", "Mn4 and Mn5": "13 Mn at 2.52 to 3.09 Å and 1 Ta at 2.98 to 3.09 Å", "Mn6": "10 Mn at 2.39 to 2.64 Å and 2 Ta at 3.09 and 3.48 Å [icosahedron]"}, "lowest_mixture_of_other_formulas": [{"formula": "Mn", "share_of_atoms": 0.846}, {"formula": "TaMn", "space_group": "Pm-3m", "share_of_atoms": 0.154, "formation_energy_eV_per_atom": -0.131, "structure_is_by_analogy": true}], "energy_above_that_mixture_meV_per_atom": 138}, "structure": {"cell": {"a": 4.871, "b": 12.082, "c": 12.209}, "sites": [["Ta", "4a", 0, 0, 0], ["Mn", "8b", 0.25, 0.25, 0.0186], ["Mn", "8c", 0, 0.1059, 0.6198], ["Mn", "8c", 0, 0.1091, 0.407], ["Mn", "8c", 0, 0.1712, 0.1884], ["Mn", "8c", 0, 0.1824, 0.8355], ["Mn", "8d", 0.2451, 0, 0.7664]], "relaxed_in": "r²SCAN", "before_relaxation": {"source": "a calculated one from the Open Quantum Materials Database", "space_group": "I4/mmm", "cell": {"a": 8.086, "c": 4.49}, "sites": [["Ta", "2a", 0, 0, 0], ["Mn", "8f", 0.25, 0.25, 0.25], ["Mn", "8i", 0.3619, 0, 0], ["Mn", "8j", 0.2855, 0.5, 0]]}}, "notes_on_the_results": {"notes": ["The crystal's relaxation began in space group I4/mmm with 13 atoms in the primitive cell, and didn't keep that symmetry.", "No other structure of this formula was found to lie lower.", "The magnetic order is undecided, since the lowest states are too close to rank with confidence.", "A non-collinear magnetic order, of which none was calculated, is likely to be lower."]}, "run_times": {"relaxation_and_ground_state": ["The learned potential PET-OMat, first guess at the structure, which DFT may not use (13 atoms): 9 s on 4 vCPUs (Intel Xeon).", "r²SCAN single point, 3 runs (13 atoms, spin-polarised): from 53 s (256 k-points, light settings) to 5.0 min (81 k-points) on 4 vCPUs (AMD EPYC), summing to 6.9 min.", "r²SCAN single point (13 atoms, 320 k-points, spin-polarised, light settings): 3.1 min on 16 vCPUs (AMD EPYC).", "r²SCAN relaxation, 11 runs (spin-polarised): from 15 s (13 atoms, 256 k-points, 2 steps) to 2.7 min (13 atoms, 256 k-points, 11 steps) on 16 vCPUs (AMD EPYC), summing to 10 min.", "r²SCAN single point, 14 runs (13 atoms, spin-polarised, light settings): from 17 s (256 k-points) to 41 s (320 k-points) on 4 vCPUs (AMD EPYC), summing to 5.7 min.", "r²SCAN single point, 65 runs (spin-polarised): from 11 s to 98 s (both of those: 13 atoms, 256 k-points, light settings) on 16 vCPUs, summing to 31 min.", "r²SCAN single point, with its SCF unconverged (13 atoms, 320 k-points, spin-polarised, light settings): 4.5 min on 4 vCPUs (AMD EPYC).", "r²SCAN single point with band energies (13 atoms, 500 k-points, bands at 224 k-points, spin-polarised): 71 s on 16 vCPUs (AMD EPYC).", "r²SCAN single point with density of states (13 atoms, 162 k-points, 1,296-point k-mesh for the density of states, spin-polarised): 33 s on 16 vCPUs (AMD EPYC).", "r²SCAN+SOC single point with density of states (13 atoms, 162 k-points, 1,296-point k-mesh for the density of states): 92 s on 16 vCPUs (AMD EPYC).", "Together these used 14 vCPU-hours."]}}